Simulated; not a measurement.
{"material": "amorphous ZrO₂ on SiGe", "family": "amorphous insulators on silicon, germanium and other cubic channels", "design": {"channel": "SiGe", "host": "Zr", "guest": null, "share": 0.4, "nitrogen": 0}, "what": "one periodic stack of amorphous ZrO₂ and SiGe(001), with two interfaces", "formula": "Zr38Ge44O92Si44", "method": "A stack is periodic, with two abrupt interfaces on SiGe(001), and has no native oxide, interlayer, hydrogen or fixed charge. The insulator has just enough extra anions to take the electrons of the faces' cut bonds. The channel is an unstrained, ordered cell of eight atoms, and not a random alloy. The insulator was melted and quenched between the faces by the learned potential PET-MAD, with every mass set to 25 u, under restraints that keep the channel whole, its back bonds free of anions, the anions apart and the film unpolarised. Then r²SCAN relaxed it for up to about eight steps at one k-point, with the channel's inner planes held, and lined up the two sides by the potentials at their atoms. The insulator's edges are medians over 6 cells of the glass alone, which PET-MAD quenched and r²SCAN relaxed. They are from PBE0 with 1/ε∞ of exact exchange, in one snapshot of PET-MAD's zero-point and 300 K vibrations. The channel's edges are HSE06's at r²SCAN's lattice, with the valence edge raised as spin–orbit coupling raises r²SCAN's. The code is our DFT code, but for the channel's lattice and spin–orbit shift and the glass's ε∞, which are VASP's.", "check_against_measurements": {"summary": "This method failed its check, against internal photoemission from one group on 12 channels and photoemission from seven groups on silicon. Between channels, a change in the insulator's conduction edge over the channel's valence edge was 0.68 eV off (root mean square), where 0.5 was allowed and predicting no change gives 0.70. A change of insulator was 0.69 eV off for electrons, against 0.64, and 0.87 for holes, against 0.92. Without silica, both were about twice as far off as predicting no change. Against internal photoemission, the conduction edges of insulators other than silica lay 0.5 eV too low on silicon, on average, and 0.5 eV too high on germanium. Barriers for holes were 0.7 eV too high on average, and Al₂O₃'s and HfO₂'s on silicon 0.9 to 2.3 eV too high. Nine of the alloy channels weren't compared, SiGe among them. The channel's gap, which the barrier for electrons subtracts, is unchecked, as are the density, the permittivity and the bonds.", "properties": {}}, "caveats": ["The potential feels no long-range field, and it sets where the ions near the interface end up, and so the interface's dipole. Melting eight pairs again in r²SCAN moved their mean barriers by up to 0.7 eV, and the standard errors leave that out.", "A stack has a gap if r²SCAN gives it over 0.3 eV at its one k-point. The others are averaged in, and the mean is unsound if they are the majority.", "By our own rule, a cell is partly crystallised if its cations' strongest Bragg peak is over half a perfect crystal's. Glassy ones have 0.15 to 0.4 of it, and some lie between.", "The hybrid's gaps of these glasses can miss those of real films by about 2 eV either way. Silica's is 9.9 eV against a measured 8.9 (Afanas'ev and Stesmans, 2000)."], "this_stack": {"electron_barrier_ev": 1.274, "hole_barrier_ev": 3.293, "r2scan_gap_at_one_k_point_ev": 0.761}, "mean_of_all_stacks": {"electron_barrier_ev": 1.451, "hole_barrier_ev": 3.116, "percent_with_a_gap": 100.0}, "partly_crystallised": false, "strongest_bragg_peak_of_the_cations": 0.362, "mean_atom_of_the_channel_faces": {"bonds_to_insulator_anions": 2.062, "bonds_to_insulator_cations": 0.0, "bonds_along_the_face": 0.0, "share_with_under_four_bonds": 0.062}, "largest_force_left_ev_angstrom": 0.322, "quench_ps": 13.8, "structure_from_learned_potential": {"lattice_angstrom": [[11.106, 0.0, 0.0], [0.0, 11.106, 0.0], [0.0, 0.0, 30.641]], "sites_fractional": [["Si", 0.0219, 0.0402, 0.4563], ["Ge", 0.2421, 0.2387, 0.4426], ["Si", 0.0385, 0.5262, 0.4595], ["Ge", 0.2388, 0.7478, 0.453], ["Si", 0.5332, 0.0049, 0.4482], ["Ge", 0.7188, 0.241, 0.4528], ["Si", 0.5261, 0.5495, 0.4779], ["Ge", 0.7444, 0.734, 0.4453], ["Si", 0.1225, 0.3875, 0.4075], ["Ge", 0.3836, 0.1109, 0.4037], ["Si", 0.1104, 0.8821, 0.4109], ["Ge", 0.3906, 0.6199, 0.4134], ["Si", 0.6041, 0.3916, 0.412], ["Ge", 0.8777, 0.1351, 0.4098], ["Si", 0.6338, 0.8747, 0.4021], ["Ge", 0.8863, 0.6055, 0.4087], ["Si", 0.0031, 0.2561, 0.3633], ["Ge", 0.2417, 0.9939, 0.3623], ["Si", 0.9996, 0.7481, 0.3644], ["Ge", 0.2545, 0.5073, 0.3636], ["Si", 0.5051, 0.2529, 0.3634], ["Ge", 0.7558, 0.0084, 0.3615], ["Si", 0.5013, 0.7483, 0.363], ["Ge", 0.7437, 0.4928, 0.3637], ["Si", 0.1223, 0.125, 0.3171], ["Ge", 0.3778, 0.375, 0.3171], ["Si", 0.1223, 0.625, 0.3171], ["Ge", 0.3778, 0.875, 0.3171], ["Si", 0.6223, 0.125, 0.3171], ["Ge", 0.8778, 0.375, 0.3171], ["Si", 0.6223, 0.625, 0.3171], ["Ge", 0.8778, 0.875, 0.3171], ["Si", 0.0027, 0.0, 0.2718], ["Ge", 0.2472, 0.25, 0.2718], ["Si", 0.0027, 0.5, 0.2718], ["Ge", 0.2472, 0.75, 0.2718], ["Si", 0.5027, 0.0, 0.2718], ["Ge", 0.7472, 0.25, 0.2718], ["Si", 0.5027, 0.5, 0.2718], ["Ge", 0.7472, 0.75, 0.2718], ["Si", 0.1223, 0.375, 0.2265], ["Ge", 0.3778, 0.125, 0.2265], ["Si", 0.1223, 0.875, 0.2265], ["Ge", 0.3778, 0.625, 0.2265], ["Si", 0.6223, 0.375, 0.2265], ["Ge", 0.8778, 0.125, 0.2265], ["Si", 0.6223, 0.875, 0.2265], ["Ge", 0.8778, 0.625, 0.2265], ["Si", 0.0027, 0.25, 0.1812], ["Ge", 0.2472, 0.0, 0.1812], ["Si", 0.0027, 0.75, 0.1812], ["Ge", 0.2472, 0.5, 0.1812], ["Si", 0.5027, 0.25, 0.1812], ["Ge", 0.7472, 0.0, 0.1812], ["Si", 0.5027, 0.75, 0.1812], ["Ge", 0.7472, 0.5, 0.1812], ["Si", 0.1223, 0.125, 0.1359], ["Ge", 0.3778, 0.375, 0.1359], ["Si", 0.1223, 0.625, 0.1359], ["Ge", 0.3778, 0.875, 0.1359], ["Si", 0.6223, 0.125, 0.1359], ["Ge", 0.8778, 0.375, 0.1359], ["Si", 0.6223, 0.625, 0.1359], ["Ge", 0.8778, 0.875, 0.1359], ["Si", 0.0079, 0.998, 0.0911], ["Ge", 0.2449, 0.2487, 0.087], ["Si", 0.004, 0.498, 0.0873], ["Ge", 0.241, 0.7476, 0.0875], ["Si", 0.4972, 0.0054, 0.0937], ["Ge", 0.7466, 0.2485, 0.0884], ["Si", 0.509, 0.4942, 0.0891], ["Ge", 0.7521, 0.7407, 0.0903], ["Si", 0.1172, 0.3698, 0.0391], ["Ge", 0.3769, 0.1159, 0.043], ["Si", 0.1023, 0.8682, 0.0399], ["Ge", 0.3857, 0.6215, 0.0465], ["Si", 0.6133, 0.3605, 0.0381], ["Ge", 0.9107, 0.1459, 0.0465], ["Si", 0.6182, 0.8743, 0.0545], ["Ge", 0.8726, 0.6142, 0.0389], ["Si", 0.9945, 0.2889, 0.9774], ["Ge", 0.2664, 0.9655, 0.9981], ["Si", 0.9588, 0.7571, 0.9883], ["Ge", 0.2761, 0.4824, 0.9989], ["Si", 0.5292, 0.1927, 0.9948], ["Ge", 0.7496, 0.0185, 0.0241], ["Si", 0.4887, 0.7738, 0.006], ["Ge", 0.7537, 0.4714, 0.989], ["O", 0.7162, 0.5778, 0.6546], ["Zr", 0.0478, 0.4437, 0.7622], ["O", 0.1173, 0.277, 0.7366], ["O", 0.3638, 0.904, 0.696], ["Zr", 0.9706, 0.9428, 0.8155], ["O", 0.3614, 0.6417, 0.8223], ["O", 0.8443, 0.763, 0.9509], ["O", 0.5369, 0.7196, 0.6503], ["O", 0.3261, 0.2751, 0.4904], ["O", 0.3089, 0.2821, 0.7845], ["O", 0.6755, 0.5846, 0.7535], ["Zr", 0.2158, 0.766, 0.8038], ["O", 0.2552, 0.5901, 0.9563], ["O", 0.0957, 0.3597, 0.8176], ["Zr", 0.4484, 0.9851, 0.7518], ["O", 0.0395, 0.7735, 0.8278], ["Zr", 0.3594, 0.763, 0.651], ["Zr", 0.0248, 0.4455, 0.5711], ["O", 0.4783, 0.6606, 0.8987], ["O", 0.6, 0.717, 0.814], ["O", 0.0243, 0.061, 0.6865], ["Zr", 0.9855, 0.749, 0.8928], ["Zr", 0.2146, 0.5014, 0.6552], ["Zr", 0.6273, 0.3338, 0.5564], ["O", 0.9557, 0.7734, 0.6774], ["O", 0.9781, 0.936, 0.8851], ["O", 0.3173, 0.1703, 0.8602], ["O", 0.762, 0.2575, 0.5094], ["O", 0.0741, 0.5105, 0.7006], ["O", 0.3695, 0.5795, 0.6318], ["O", 0.1104, 0.5927, 0.6013], ["O", 0.733, 0.8838, 0.6587], ["O", 0.5359, 0.0703, 0.8121], ["O", 0.1291, 0.6368, 0.4694], ["Zr", 0.2918, 0.6083, 0.8959], ["Zr", 0.5305, 0.5355, 0.6656], ["O", 0.0659, 0.832, 0.5575], ["O", 0.43, 0.6114, 0.5123], ["O", 0.6136, 0.672, 0.4742], ["O", 0.2653, 0.7941, 0.8736], ["O", 0.0035, 0.0991, 0.7808], ["Zr", 0.8846, 0.8712, 0.541], ["O", 0.0905, 0.3465, 0.9424], ["O", 0.1922, 0.8831, 0.6297], ["O", 0.0746, 0.1728, 0.8669], ["O", 0.593, 0.7234, 0.9739], ["Zr", 0.715, 0.3557, 0.8695], ["O", 0.0011, 0.4709, 0.5058], ["O", 0.0877, 0.5857, 0.882], ["O", 0.8276, 0.7962, 0.4881], ["Zr", 0.0732, 0.4037, 0.8811], ["O", 0.8731, 0.4766, 0.5985], ["O", 0.5962, 0.4227, 0.6121], ["Zr", 0.4928, 0.5971, 0.776], ["Zr", 0.9364, 0.1848, 0.725], ["O", 0.6414, 0.8549, 0.8851], ["Zr", 0.4063, 0.1344, 0.5162], ["O", 0.6759, 0.2731, 0.8106], ["O", 0.1603, 0.6112, 0.7732], ["O", 0.2305, 0.1428, 0.6645], ["O", 0.854, 0.8347, 0.7724], ["O", 0.4843, 0.9508, 0.4956], ["O", 0.3605, 0.3753, 0.9684], ["Zr", 0.1629, 0.1762, 0.8059], ["O", 0.3871, 0.8598, 0.9837], ["O", 0.191, 0.6921, 0.6741], ["O", 0.4668, 0.1692, 0.7384], ["Zr", 0.6431, 0.032, 0.8638], ["O", 0.5993, 0.9014, 0.7403], ["O", 0.8946, 0.3262, 0.8793], ["O", 0.9599, 0.0225, 0.504], ["Zr", 0.4707, 0.794, 0.8541], ["Zr", 0.4841, 0.7742, 0.5298], ["Zr", 0.7074, 0.4034, 0.7625], ["Zr", 0.4779, 0.2492, 0.8067], ["O", 0.2677, 0.4288, 0.883], ["O", 0.8856, 0.3503, 0.7531], ["O", 0.3825, 0.816, 0.5845], ["O", 0.7856, 0.0922, 0.7265], ["O", 0.7114, 0.5088, 0.9309], ["O", 0.9597, 0.1588, 0.9543], ["O", 0.4842, 0.1866, 0.9448], ["Zr", 0.8659, 0.1471, 0.5558], ["O", 0.1439, 0.3654, 0.6201], ["O", 0.8705, 0.3666, 0.9767], ["O", 0.7522, 0.4893, 0.8262], ["O", 0.5161, 0.3318, 0.8697], ["O", 0.2845, 0.8163, 0.5044], ["O", 0.5173, 0.4182, 0.7782], ["Zr", 0.9161, 0.1322, 0.8928], ["O", 0.3435, 0.3972, 0.6863], ["O", 0.274, 0.0677, 0.5501], ["O", 0.0655, 0.7439, 0.9526], ["O", 0.9227, 0.2752, 0.6636], ["Zr", 0.7623, 0.9202, 0.7196], ["O", 0.8119, 0.023, 0.8396], ["Zr", 0.6836, 0.6983, 0.9197], ["O", 0.1655, 0.981, 0.826], ["Zr", 0.2676, 0.9941, 0.8829], ["O", 0.4432, 0.9633, 0.8799], ["O", 0.7706, 0.9949, 0.5569], ["O", 0.2546, 0.0676, 0.7489], ["Zr", 0.0469, 0.6916, 0.7247], ["O", 0.1362, 0.1289, 0.4633], ["O", 0.8764, 0.7515, 0.5924], ["Zr", 0.0636, 0.1898, 0.6306], ["Zr", 0.2298, 0.901, 0.561], ["O", 0.5979, 0.1289, 0.4665], ["O", 0.4364, 0.6219, 0.7171], ["O", 0.7202, 0.1714, 0.8953], ["Zr", 0.1845, 0.9774, 0.6974], ["O", 0.8239, 0.6933, 0.8676], ["O", 0.2294, 0.0191, 0.945], ["O", 0.7569, 0.2543, 0.5956], ["O", 0.6275, 0.7599, 0.5648], ["Zr", 0.7726, 0.3903, 0.6432], ["Zr", 0.7838, 0.6668, 0.8013], ["Zr", 0.3763, 0.2937, 0.9094], ["O", 0.5073, 0.207, 0.5586], ["O", 0.9254, 0.593, 0.7651], ["Zr", 0.0474, 0.7528, 0.621], ["O", 0.5882, 0.4443, 0.5067], ["Zr", 0.7098, 0.74, 0.6236], ["Zr", 0.3058, 0.2427, 0.7163], ["O", 0.9846, 0.0594, 0.597], ["O", 0.6607, 0.3858, 0.698], ["O", 0.0047, 0.2666, 0.5676], ["O", 0.6483, 0.1065, 0.9926], ["O", 0.1323, 0.8461, 0.7466], ["O", 0.3798, 0.8611, 0.7945]]}, "structure_after_r2scan": {"lattice_angstrom": [[11.106, 0.0, 0.0], [0.0, 11.106, 0.0], [0.0, 0.0, 30.641]], "sites_fractional": [["Si", 0.0216, 0.0473, 0.4557], ["Ge", 0.2432, 0.2418, 0.443], ["Si", 0.0385, 0.5317, 0.4585], ["Ge", 0.2355, 0.757, 0.4536], ["Si", 0.5316, 0.0124, 0.4476], ["Ge", 0.7182, 0.2473, 0.4523], ["Si", 0.5172, 0.5615, 0.4774], ["Ge", 0.7421, 0.7407, 0.4462], ["Si", 0.1244, 0.3897, 0.408], ["Ge", 0.3829, 0.1164, 0.4033], ["Si", 0.1083, 0.8864, 0.4113], ["Ge", 0.3876, 0.63, 0.4155], ["Si", 0.6036, 0.3958, 0.4119], ["Ge", 0.8762, 0.1404, 0.4102], ["Si", 0.6332, 0.879, 0.4026], ["Ge", 0.8826, 0.6111, 0.4096], ["Si", 0.0039, 0.2582, 0.3631], ["Ge", 0.2418, 0.9948, 0.3622], ["Si", 0.9992, 0.75, 0.3644], ["Ge", 0.257, 0.5093, 0.3641], ["Si", 0.508, 0.255, 0.3628], ["Ge", 0.7571, 0.0099, 0.3614], ["Si", 0.5021, 0.7499, 0.3631], ["Ge", 0.7449, 0.4933, 0.3632], ["Si", 0.1223, 0.125, 0.3171], ["Ge", 0.3778, 0.375, 0.3171], ["Si", 0.1223, 0.625, 0.3171], ["Ge", 0.3778, 0.875, 0.3171], ["Si", 0.6223, 0.125, 0.3171], ["Ge", 0.8778, 0.375, 0.3171], ["Si", 0.6223, 0.625, 0.3171], ["Ge", 0.8778, 0.875, 0.3171], ["Si", 0.0027, 0.0, 0.2718], ["Ge", 0.2472, 0.25, 0.2718], ["Si", 0.0027, 0.5, 0.2718], ["Ge", 0.2472, 0.75, 0.2718], ["Si", 0.5027, 0.0, 0.2718], ["Ge", 0.7472, 0.25, 0.2718], ["Si", 0.5027, 0.5, 0.2718], ["Ge", 0.7472, 0.75, 0.2718], ["Si", 0.1223, 0.375, 0.2265], ["Ge", 0.3778, 0.125, 0.2265], ["Si", 0.1223, 0.875, 0.2265], ["Ge", 0.3778, 0.625, 0.2265], ["Si", 0.6223, 0.375, 0.2265], ["Ge", 0.8778, 0.125, 0.2265], ["Si", 0.6223, 0.875, 0.2265], ["Ge", 0.8778, 0.625, 0.2265], ["Si", 0.0027, 0.25, 0.1812], ["Ge", 0.2472, 0.0, 0.1812], ["Si", 0.0027, 0.75, 0.1812], ["Ge", 0.2472, 0.5, 0.1812], ["Si", 0.5027, 0.25, 0.1812], ["Ge", 0.7472, 0.0, 0.1812], ["Si", 0.5027, 0.75, 0.1812], ["Ge", 0.7472, 0.5, 0.1812], ["Si", 0.1223, 0.125, 0.1359], ["Ge", 0.3778, 0.375, 0.1359], ["Si", 0.1223, 0.625, 0.1359], ["Ge", 0.3778, 0.875, 0.1359], ["Si", 0.6223, 0.125, 0.1359], ["Ge", 0.8778, 0.375, 0.1359], ["Si", 0.6223, 0.625, 0.1359], ["Ge", 0.8778, 0.875, 0.1359], ["Si", 0.0027, 0.0024, 0.0917], ["Ge", 0.2458, 0.2499, 0.0873], ["Si", 0.0021, 0.4996, 0.0872], ["Ge", 0.2403, 0.7485, 0.0889], ["Si", 0.4957, 0.0079, 0.0942], ["Ge", 0.7429, 0.2498, 0.0881], ["Si", 0.5089, 0.4949, 0.0893], ["Ge", 0.75, 0.7443, 0.0912], ["Si", 0.1222, 0.3762, 0.0392], ["Ge", 0.3782, 0.1199, 0.0427], ["Si", 0.1026, 0.8722, 0.0424], ["Ge", 0.3876, 0.6268, 0.048], ["Si", 0.614, 0.3632, 0.0365], ["Ge", 0.9127, 0.1522, 0.0455], ["Si", 0.6194, 0.8799, 0.0551], ["Ge", 0.8698, 0.6202, 0.0397], ["Si", 0.0072, 0.3073, 0.9776], ["Ge", 0.2666, 0.9654, 0.002], ["Si", 0.9614, 0.763, 0.992], ["Ge", 0.2798, 0.4925, 0.9994], ["Si", 0.5278, 0.1988, 0.9936], ["Ge", 0.7452, 0.0313, 0.0263], ["Si", 0.4898, 0.7792, 0.0085], ["Ge", 0.7573, 0.4786, 0.9898], ["O", 0.7208, 0.5993, 0.6518], ["Zr", 0.0571, 0.4625, 0.7659], ["O", 0.1264, 0.2941, 0.7413], ["O", 0.3686, 0.9224, 0.6973], ["Zr", 0.9726, 0.9744, 0.8227], ["O", 0.3685, 0.6666, 0.8223], ["O", 0.8455, 0.78, 0.9557], ["O", 0.5408, 0.7396, 0.6491], ["O", 0.326, 0.2819, 0.4909], ["O", 0.3224, 0.2882, 0.7898], ["O", 0.6856, 0.6211, 0.7551], ["Zr", 0.2176, 0.7903, 0.8065], ["O", 0.261, 0.6048, 0.9576], ["O", 0.1026, 0.373, 0.8214], ["Zr", 0.4515, 0.004, 0.7531], ["O", 0.0389, 0.8009, 0.8309], ["Zr", 0.3638, 0.7802, 0.6523], ["Zr", 0.0315, 0.4617, 0.5707], ["O", 0.4834, 0.6773, 0.8993], ["O", 0.6063, 0.7455, 0.8166], ["O", 0.031, 0.0824, 0.6862], ["Zr", 0.9863, 0.7712, 0.8966], ["Zr", 0.2193, 0.5182, 0.6564], ["Zr", 0.631, 0.3489, 0.5555], ["O", 0.9646, 0.7951, 0.6804], ["O", 0.9807, 0.9532, 0.8922], ["O", 0.281, 0.1883, 0.8712], ["O", 0.7616, 0.2672, 0.5094], ["O", 0.083, 0.5256, 0.704], ["O", 0.3749, 0.5952, 0.6336], ["O", 0.1109, 0.6101, 0.6035], ["O", 0.7397, 0.9025, 0.6614], ["O", 0.5433, 0.0962, 0.8153], ["O", 0.1322, 0.6396, 0.4696], ["Zr", 0.2971, 0.6274, 0.8978], ["Zr", 0.5406, 0.556, 0.665], ["O", 0.0672, 0.8481, 0.5592], ["O", 0.4285, 0.624, 0.5149], ["O", 0.6111, 0.681, 0.4757], ["O", 0.2695, 0.8116, 0.8759], ["O", 0.0121, 0.1052, 0.7772], ["Zr", 0.8864, 0.8822, 0.5404], ["O", 0.1036, 0.3588, 0.9408], ["O", 0.1956, 0.8999, 0.6315], ["O", 0.0389, 0.1649, 0.8574], ["O", 0.5919, 0.7246, 0.9762], ["Zr", 0.7196, 0.3842, 0.8713], ["O", 0.0009, 0.4796, 0.5057], ["O", 0.0908, 0.6084, 0.883], ["O", 0.8284, 0.8018, 0.4889], ["Zr", 0.0752, 0.4308, 0.8828], ["O", 0.8793, 0.4919, 0.5981], ["O", 0.6016, 0.4354, 0.6132], ["Zr", 0.5018, 0.6269, 0.7759], ["Zr", 0.942, 0.204, 0.7259], ["O", 0.6375, 0.8754, 0.8911], ["Zr", 0.4133, 0.146, 0.5162], ["O", 0.6919, 0.305, 0.8093], ["O", 0.1606, 0.631, 0.7778], ["O", 0.2374, 0.1611, 0.6667], ["O", 0.8555, 0.8633, 0.7768], ["O", 0.4842, 0.9596, 0.4955], ["O", 0.3664, 0.3893, 0.968], ["Zr", 0.167, 0.1881, 0.807], ["O", 0.3859, 0.8606, 0.9853], ["O", 0.1965, 0.7074, 0.6757], ["O", 0.475, 0.188, 0.7377], ["Zr", 0.6321, 0.0563, 0.8708], ["O", 0.6046, 0.9246, 0.742], ["O", 0.8971, 0.3506, 0.8827], ["O", 0.9602, 0.0317, 0.5041], ["Zr", 0.4745, 0.8148, 0.8563], ["Zr", 0.4849, 0.7858, 0.53], ["Zr", 0.727, 0.4408, 0.7636], ["Zr", 0.5025, 0.2763, 0.8013], ["O", 0.2722, 0.452, 0.8832], ["O", 0.8976, 0.3689, 0.7555], ["O", 0.3831, 0.8287, 0.5852], ["O", 0.79, 0.1157, 0.7268], ["O", 0.7139, 0.5204, 0.9313], ["O", 0.97, 0.1766, 0.9564], ["O", 0.4821, 0.1957, 0.9432], ["Zr", 0.8704, 0.1611, 0.556], ["O", 0.1502, 0.383, 0.6203], ["O", 0.886, 0.3901, 0.9765], ["O", 0.7546, 0.5199, 0.8288], ["O", 0.5175, 0.342, 0.8673], ["O", 0.2814, 0.8279, 0.505], ["O", 0.5308, 0.4484, 0.7761], ["Zr", 0.9043, 0.1522, 0.8968], ["O", 0.3405, 0.4146, 0.69], ["O", 0.2846, 0.0796, 0.552], ["O", 0.0657, 0.7476, 0.9556], ["O", 0.9297, 0.2942, 0.6644], ["Zr", 0.7688, 0.9425, 0.7219], ["O", 0.806, 0.038, 0.8482], ["Zr", 0.6843, 0.7152, 0.9224], ["O", 0.1725, 0.9954, 0.8283], ["Zr", 0.2648, 0.0083, 0.888], ["O", 0.4419, 0.9863, 0.8818], ["O", 0.7776, 0.0081, 0.5596], ["O", 0.2602, 0.0842, 0.7501], ["Zr", 0.056, 0.7072, 0.7263], ["O", 0.1381, 0.1322, 0.4645], ["O", 0.8803, 0.7688, 0.5943], ["Zr", 0.0697, 0.2075, 0.6307], ["Zr", 0.2325, 0.9152, 0.5614], ["O", 0.5986, 0.1348, 0.4667], ["O", 0.4459, 0.6454, 0.7167], ["O", 0.7171, 0.2011, 0.8977], ["Zr", 0.1876, 0.9939, 0.6982], ["O", 0.8251, 0.7172, 0.8713], ["O", 0.2236, 0.0185, 0.9497], ["O", 0.7629, 0.2697, 0.5954], ["O", 0.6316, 0.7814, 0.5644], ["Zr", 0.7785, 0.4067, 0.6422], ["Zr", 0.7914, 0.6994, 0.8043], ["Zr", 0.3756, 0.3114, 0.9085], ["O", 0.5131, 0.2221, 0.5585], ["O", 0.928, 0.6106, 0.7671], ["Zr", 0.0498, 0.7711, 0.6225], ["O", 0.5784, 0.4535, 0.5061], ["Zr", 0.7118, 0.7645, 0.6233], ["Zr", 0.3087, 0.2587, 0.7186], ["O", 0.992, 0.0766, 0.5974], ["O", 0.676, 0.4167, 0.6997], ["O", 0.0085, 0.2829, 0.5685], ["O", 0.6461, 0.1105, 0.9905], ["O", 0.1439, 0.8606, 0.7472], ["O", 0.3854, 0.8836, 0.7967]]}, "definitions": "The barrier for holes is the channel's valence edge less the insulator's, and that for electrons is the insulator's conduction edge less the channel's. By our own rule, the glass's valence edge passes over one filled level for every 20 anions, which in oxides usually puts it 0.2 to 0.7 eV under the highest, and with nitrogen can put it further. Its conduction edge passes over up to as many empty levels that are spread over fewer than ten atoms.", "run_times": ["r²SCAN and HSE06 on the channel's crystal in our DFT code (8 atoms): 40 s on 16 vCPUs (AMD EPYC).", "melt, quench and vibrations of the glass with PET-MAD, 6 runs (99 atoms): 888 to 1,535 s each on 4 vCPUs (AMD EPYC, Intel Xeon).", "r²SCAN relaxation of the glass in our DFT code, 6 runs (99 atoms): 70 to 394 s each on 16 vCPUs (AMD EPYC, Intel Xeon).", "levels of the glass in our DFT code, once with HSE06 and twice with dielectric-dependent PBE0, 6 runs (99 atoms): 195 to 486 s each on 16 vCPUs (AMD EPYC, Intel Xeon).", "melt and quench of the insulator on the channel with PET-MAD, 10 runs (218 atoms): 767 to 2,512 s each on 16 vCPUs (AMD EPYC, Intel Xeon).", "r²SCAN relaxation of the stack in our DFT code, 10 runs (218 atoms): 187 to 926 s each on 16 vCPUs (AMD EPYC, Intel Xeon)."]}